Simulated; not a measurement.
{"formula": "Ba2CdUS6", "space_group": "C2/m", "property": "electric field gradients and quadrupole couplings", "method": {"name": "r²SCAN+rVV10", "program": "dft", "known_error": "In our tests on 74 crystals, 83 quadrupole couplings of various elements lay typically 10% from the measured ones, and within 25% four times in five, though small ones can be far off."}, "notes": ["The gradients are for atoms at rest. Vzz is the tensor's principal value of largest size. A coupling is the size of eQVzz/h, for the isotope's tabulated quadrupole moment Q (Stone, IAEA, INDC(NDS)-0833, 2021). A site's number counts its element's sites in the structure's order. The gradients are calculated with harder PAW data than usual, which can change the gradients at elements other than U by about a tenth.", "Spin–orbit coupling is left out, which can move the gradients at and beside U. In our tests it moved some heavy elements' by next to nothing, and Bi's in Bi₂Se₃ by over half.", "The remaining notes are on the crystal's structure and ground state.", "With spin–orbit coupling a gap in r²SCAN+rVV10 is usually too narrow, so it needn't be nearer the real one than the gap without."], "caution": "Some of these results are doubtful; see the notes after them.", "structure": {"cell": {"a": 12.416, "b": 7.07, "c": 7.351, "beta": 126.12}, "sites": [["Ba", "4i", 0.2537, 0, 0.7465], ["Cd", "2a", 0, 0, 0], ["U", "2d", 0, 0.5, 0.5], ["S", "4i", 0.2552, 0, 0.1733], ["S", "8j", 0.0447, 0.2524, 0.3035]], "relaxed_in": "r²SCAN+rVV10", "starting_structure": "a calculated one from the Alexandria database"}, "values": {"sites": {"Ba": {"Vzz_1e21_V_per_m2": -5.21, "asymmetry": 0.72, "isotope": "137Ba", "quadrupole_coupling_size_MHz": 29.7, "highest_NQR_line_MHz": 16.1}, "Cd": {"Vzz_1e21_V_per_m2": 1.81, "asymmetry": 0.44}, "U": {"Vzz_1e21_V_per_m2": 6.89, "asymmetry": 0.96, "Vzz_axis": "along b"}, "S1": {"Vzz_1e21_V_per_m2": 2.76, "asymmetry": 0.74, "isotope": "33S", "quadrupole_coupling_size_MHz": 4.63, "highest_NQR_line_MHz": 2.51}, "S2": {"Vzz_1e21_V_per_m2": 2.5, "asymmetry": 0.04, "isotope": "33S", "quadrupole_coupling_size_MHz": 4.19, "highest_NQR_line_MHz": 2.1}}}, "ground_state": {"method": "r²SCAN+rVV10", "program": "dft", "energy_above_hull_meV_per_atom": 17, "magnetic_order": "none"}, "notes_on_the_results": {"notes": ["Where the asymmetry is near 1, Vzz's sign and axis say little.", "The remaining notes are on the crystal's structure and ground state.", "At its size, the gap in r²SCAN+rVV10 is typically 20 to 40% too narrow, by our tests, and can be under half the real one."]}, "run_times": {"this_property": ["r²SCAN+rVV10 single point with electric field gradients (10 atoms, 144 k-points, 800 eV cutoff): 3.7 min on 4 vCPUs (Intel Xeon)."]}}